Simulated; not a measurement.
{"formula": "Ce3Pd3Bi4", "space_group": "I-43d", "property": "sound speeds, the Debye temperature, and rough estimates of the thermal conductivity", "method": {"name": "Christoffel's equation for sound, starting from the crystal as relaxed in PBE", "program": "dft", "run_in": "PBE", "by_quantity": ["Debye temperature, longitudinal speed of sound, transverse speed of sound: PBE, from the elastic constants"], "in_general": "The elastic constants, from strained cells in the ground state's own method, give the speeds and the Debye temperature. Cahill's model gives the conductivity of a glass, and Slack's formula a rough one for the crystal, with no scattering calculated and the anharmonicity guessed from Poisson's ratio. In our test on 51 measured crystals, with r²SCAN's elastic constants, Slack's was typically off by a factor of 2.6, either way. The ground state's own program gives the stresses. Our own scripts fit the elastic constants to them, and apply the published formulas."}, "values": {"longitudinal_sound_speed_of_a_polycrystal_in_km/s": 3.34, "shear_sound_speed_of_a_polycrystal_in_km/s": 1.77, "Debye_mean_of_the_sound_speeds_in_km/s": 1.97, "highest_sound_speed_in_any_direction_in_km/s": 3.36, "lowest_sound_speed_in_any_direction_in_km/s": 1.73, "acoustic_impedance_of_a_polycrystal_in_MRayl": 34.3, "Debye_temperature_from_the_elastic_constants_in_K": 200, "least_lattice_thermal_conductivity_at_300_K_by_Cahill's_model_in_W/(m_K)": 0.43, "lattice_thermal_conductivity_at_300_K_by_Slack's_formula_in_W/(m_K)": 1.6}, "structure": {"cell": {"a": 10.067}, "sites": [["Ce", "12a", 0.375, 0, 0.25], ["Pd", "12b", 0.875, 0, 0.25], ["Bi", "16c", 0.0861, 0.0861, 0.0861]], "relaxed_in": "PBE", "starting_structure": "a calculated one from the Materials Project"}, "notes_on_the_results": {"notes": ["Sound, from the elastic constants by the DFT code's PBE: in a polycrystal 3.34 km/s lengthwise and 1.77 in shear, from a bulk modulus of 71.9 GPa, a shear modulus of 32.0 GPa and a density of 10.26 g/cm³. Its acoustic impedance is 34.3 MRayl.", "The three waves' speeds in km/s are 3.32, 1.79 and 1.79 along a. Over all directions they range from 1.73 to 3.36.", "Debye temperature: 200 K, from a mean speed of 1.97 km/s, which is over the single crystal's directions and weights the slowest waves most.", "Cahill's model gives 0.43 W/(m K) at 300 K for the conductivity that its lattice would have as a glass, which is roughly the least that it could have.", "Slack's formula gives 1.6 W/(m K) at 300 K, for 20 atoms in the primitive cell and a Grüneisen parameter of 1.81, which is only guessed from Poisson's ratio, 0.31. No scattering of phonons was calculated."]}, "run_times": {"this_calculation": ["PBE relaxation in a fixed cell for the elastic constants, 7 runs (20 atoms, 7×7×7 k-mesh, spin-polarised): from 38 min to 4.1 h (both of those: 4 steps) on 16 vCPUs, summing to 14 h.", "PBE relaxation in a fixed cell for the elastic constants, with its SCF unconverged, 2 runs (20 atoms, 7×7×7 k-mesh, spin-polarised): 73 min to 1.8 h each on 16 vCPUs.", "Together these used 268 vCPU-hours."]}}